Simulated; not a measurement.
{"formula": "AuRu(SO4)2", "space_group": "P-1", "property": "effective masses", "method": {"name": "r²SCAN without spin–orbit coupling or phonons, as the bare bands' conductivity masses, averaged over each edge's carriers at 300 K", "program": "The DFT code and BoltzTraP2 26.3.1"}, "notes": ["A carrier's mass is the harmonic mean over directions.", "The distance to the next band is the least at one k-point, among the states within 0.1 eV of the edge.", "Spin–orbit coupling on its heavy atoms can change the masses markedly.", "The moments are held in their order, which a real crystal may have lost at 300 K. Another order, even of nearly the same energy, can halve or double a heavy mass.", "Values are capped at 50 mₑ. A heavier mass is only rough, and the interpolation's noise can make it far too light.", "The remaining notes are on the crystal's structure and ground state.", "The magnetic orders were compared without spin–orbit coupling, which is strong on Ru, and can change which is lowest.", "r²SCAN can choose the wrong magnetic order, or give one to a crystal that really has none."], "caution": "Some of these results are doubtful; see the notes after them.", "structure": {"cell": {"a": 4.834, "b": 4.847, "c": 7.838, "alpha": 89.29, "beta": 83.95, "gamma": 65.1}, "sites": [["Au", "1a", 0, 0, 0], ["Ru", "1g", 0, 0.5, 0.5], ["S", "2i", 0.4021, 0.8512, 0.3053], ["O", "2i", 0.2562, 0.748, 0.4498], ["O", "2i", 0.2586, 0.2806, 0.6883], ["O", "2i", 0.287, 0.1898, 0.3173], ["O", "2i", 0.3605, 0.7591, 0.1345]], "relaxed_in": "r²SCAN", "starting_structure": "a calculated one from the Alexandria database"}, "values": {"electron_mass_mₑ": 46, "electron_masses_by_direction_mₑ": {"at 25° from [101]": 23, "at 16° from [1−1−1]": "over 50", "at 18° from b": "over 50"}, "electron_density_of_states_mass_mₑ": 18, "effective_density_of_conduction_states_at_300_K_per_cm3": 2e+21, "distance_to_the_next_conduction_band_of_its_spin_eV": 1.11, "hole_mass_mₑ": 8.6, "hole_masses_by_direction_mₑ": {"at 3° from a": 3.8, "at 9° from the normal to the ac plane": 14, "at 6° from the normal to the ab plane": "over 50"}, "hole_density_of_states_mass_mₑ": 9.0, "effective_density_of_valence_states_at_300_K_per_cm3": 6.8e+20, "distance_to_the_next_valence_band_of_its_spin_eV": 0.25}, "ground_state": {"method": "r²SCAN", "program": "dft", "energy_above_hull_meV_per_atom": 33, "magnetic_order": "antiferromagnetic"}, "notes_on_the_results": {"notes": ["Electrons: 22.6 mₑ at 25° from [101], 69 at 16° from [1−1−1] and 160 at 18° from b, with a harmonic mean of 46.2. Their density-of-states mass, with all bands and valleys, is 18.3 mₑ. At the edge's own wavevector, the next band of its spin lies 1.24 eV higher. Among the states within 0.1 eV of the edge, that vertical distance falls to about 1.11 eV.", "Holes: 3.77 mₑ at 3° from a, 13.7 at 9° from the normal to the ac plane and 78 at 6° from the normal to the ab plane, with a harmonic mean of 8.55. Their density-of-states mass, with all bands and valleys, is 9.00 mₑ. At the edge's own wavevector, the next band of its spin lies 0.39 eV lower. Among the states within 0.1 eV of the edge, that vertical distance falls to about 0.25 eV.", "The gap of these bands, 0.76 eV, is well under HSE06's, 2.37, so their edges may be other states than the real ones, or have other shapes.", "The magnetic cell is twice as large as the crystal's primitive cell. That folds the bands, so the next band can be the same one, brought from another wavevector.", "The remaining notes are on the crystal's structure and ground state.", "The crystal's relaxation began in space group C2/m with 12 atoms in the primitive cell, and didn't keep that symmetry.", "Without a U, the gap in r²SCAN of a compound with moments on an open d shell can be several times too narrow."], "on_the_method": {"known_error": "We have no test on magnets or on bands as narrow as its electrons' and holes', whose masses depend strongly on the functional, and whose real carriers often hop as small polarons."}}, "run_times": {"this_property": ["r²SCAN single point with band energies, 5 runs (24 atoms, 120 k-points, spin-polarised): from 28 s (bands at 2 k-points) to 96 s (bands at 320 k-points) on 16 vCPUs (AMD EPYC), summing to 5.6 min.", "BoltzTraP2, band interpolation and Boltzmann transport (24 atoms, 8 bands, 347 irreducible k-points): 6 s on 4 vCPUs (AMD EPYC).", "Together these used 90 vCPU-minutes."]}}